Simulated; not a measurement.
{"formula": "RbGeClF2", "space_group": "P2_1/m", "property": "effective masses", "method": {"name": "r²SCAN+rVV10 without spin–orbit coupling or phonons, as the bare bands' conductivity masses, averaged over each edge's carriers at 300 K", "program": "The DFT code and BoltzTraP2 26.3.1", "known_error": "In our tests against HSE06 with spin–orbit coupling, r²SCAN's mean masses were 8% off for the electrons of 12 semiconductors and 13% off for the holes of nine, which were mostly too light."}, "notes": ["A carrier's mass is the harmonic mean over directions.", "The distance to the next band is the least at one k-point, among the states within 0.1 eV of the edge.", "Values are capped at 50 mₑ. A heavier mass is only rough, and the interpolation's noise can make it far too light.", "Coordinates of k are in the reciprocal axes of the conventional cell.", "The remaining notes are on the crystal's structure and ground state.", "The gap of a halide in r²SCAN+rVV10 is typically 25 to 35% too narrow, by our tests."], "values": {"electron_mass_mₑ": 2.4, "electron_masses_by_direction_mₑ": {"along a": 1.2, "along b": 2.2, "normal to the ab plane": 44}, "electron_density_of_states_mass_mₑ": 3.5, "effective_density_of_conduction_states_at_300_K_per_cm3": 1.7e+20, "conduction_bottom_at": "zone-boundary point k = (0.5, 0, −0.5)", "distance_to_the_next_conduction_band_eV": 0.31, "hole_mass_mₑ": 1.1, "hole_masses_by_direction_mₑ": {"along a": 0.4, "along b": 4.7, "normal to the ab plane": "over 50"}, "hole_density_of_states_mass_mₑ": 3.3, "effective_density_of_valence_states_at_300_K_per_cm3": 1.5e+20, "valence_top_at": "zone-boundary point k = (0.5, 0, 0)", "distance_to_the_next_valence_band_eV": 0.21}, "structure": {"cell": {"a": 5.433, "b": 5.992, "c": 7.259, "beta": 106.46}, "sites": [["Rb", "2e", 0.1642, 0.25, 0.3274], ["Ge", "2e", 0.3796, 0.25, 0.8718], ["Cl", "2e", 0.8101, 0.25, 0.8468], ["F", "4f", 0.2842, 0.0309, 0.6894]], "relaxed_in": "r²SCAN+rVV10", "starting_structure": "a calculated one, made by putting other elements into a structure from the Materials Project or the Crystallography Open Database and relaxing it with the learned potential PET-OMat"}, "ground_state": {"method": "r²SCAN+rVV10", "program": "dft", "energy_above_hull_meV_per_atom": 66, "magnetic_order": "none"}, "notes_on_the_results": {"notes": ["Holes, whose edge lies at the zone-boundary point k = (0.5, 0, 0): 0.40 mₑ along a, 4.65 along b and 64 normal to the ab plane, with a harmonic mean of 1.11. Their density-of-states mass, with all bands and valleys, is 3.28 mₑ. At the edge's own wavevector, the next band lies 0.43 eV lower. Among the states within 0.1 eV of the edge, that vertical distance falls to about 0.21 eV."]}, "run_times": {"this_property": ["r²SCAN+rVV10 single point with band energies, 5 runs (10 atoms, 40 k-points): from 4 s (bands at 78 k-points) to 31 s (bands at 258 k-points) on 16 vCPUs, summing to 72 s.", "BoltzTraP2, band interpolation and Boltzmann transport (10 atoms, 4 bands, 586 irreducible k-points): 6 s on 4 vCPUs (Intel Xeon).", "Together these used 20 vCPU-minutes."]}}